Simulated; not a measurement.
{"formula": "GdRu2", "space_group": "P6_3/mmc", "property": "relaxed structure and ground state", "method": {"name": "vdW-DF2", "program": "VASP 6.6.1", "in_general": "The crystal is relaxed with density functional theory in VASP, a plane-wave PAW code, using vdW-DF2, a nonlocal van der Waals functional, with spin. DFT starts from a learned potential's guess (PET-MAD or PET-OMat) where that lies near the starting structure, and from the starting structure too where the guess goes far. A few collinear magnetic orders are tried wherever a moment survives, and the relaxation keeps the starting symmetry unless such an order lowers it. All this is at 0 K, for perfectly ordered crystals, without zero-point energy, spin–orbit coupling or a Hubbard U. VASP gives the energies, forces and stresses, and our own optimiser moves the atoms and the cell, with the stress corrected for the finite cutoff."}, "structure": {"cell": {"a": 5.399, "c": 9.282}, "sites": [["Gd", "4f", "1/3", "2/3", 0.0684], ["Ru", "2a", 0, 0, 0], ["Ru", "6h", 0.8294, 0.6588, 0.25]], "relaxed_in": "vdW-DF2", "starting_structure": "a calculated one from the Open Quantum Materials Database", "before_relaxation": {"space_group": "P6_3/mmc", "cell": {"a": 5.271, "c": 8.945}, "sites": [["Gd", "4f", "1/3", "2/3", 0.0667], ["Ru", "2a", 0, 0, 0], ["Ru", "6h", 0.8298, 0.6596, 0.25]]}}, "values": {"volume_Å3_per_atom": 19.53, "density_g_per_cm3": 10.19, "formation_energy_eV_per_atom": -0.35, "band_gap_eV": 0.0, "magnetic_order": "ferromagnetic", "net_spin_moment_μB_per_formula_unit": 6.76, "largest_atomic_spin_moment_μB": 6.99}, "notes_on_the_results": {"notes": ["Relaxed GdRu₂: space group P6_3/mmc, 12 atoms in the primitive cell, 19.53 Å³ per atom, 10.19 g/cm³", "Neighbours: Gd has 12 Ru (9 at 3.18 and 3 at 3.32 Å) and 4 Gd at 3.37 Å. Ru1 has 6 Ru at 2.82 Å and 6 Gd at 3.18 Å [icosahedron]. Ru2 has 6 Ru (2 at 2.64, 2 at 2.76 and 2 at 2.82 Å) and 6 Gd (4 at 3.18 and 2 at 3.32 Å) [icosahedron].", "Formation energy: −0.350 eV per atom, from hcp Gd (space group P6_3/mmc, antiferromagnetic in vdW-DF2, unlike the real metal) and hcp Ru (space group P6_3/mmc).", "Magnetism: ferromagnetic, with a net moment of 6.76 μB per formula unit (μ₀M = 1.345 T). The moments within atomic spheres, whose radii are about 0.4 of each atom's shortest bond and so grow with it, are Gd 6.99, Ru1 −0.14, Ru2 −0.18 μB.", "This is the lowest state found from nine collinear starts. On the structure relaxed from parallel spins, rougher runs with fewer k-points give the states these energies in meV per Gd, by the share of Gd–Gd pairs that are opposed: parallel, 0; 3/4 at 3.37 Å and none at 5.41 Å, +3.8; half at 3.37 Å and none at 5.41 Å, +5.5; 3/4 at 3.37 Å and 2/3 at 5.41 Å, +7.3; all at 3.37 Å and none at 5.41 Å, +10.8. With each relaxed and with the full k-points, the best other state lies 5.4 meV per Gd higher. The list leaves out further states, from +7.5 up.", "Band gap (vdW-DF2): none, so it is a metal. The density of states at the Fermi level, averaged over about 0.1 eV, is 1.25 per eV per atom. Its spin polarisation is 8%, in favour of the majority spin."]}, "run_times": {"this_calculation": ["VASP, vdW-DF2 single point, 8 runs (12 atoms, spin-polarised): from 3.2 min (144 k-points, light settings) to 16 min (320 k-points) on 16 vCPUs (AMD EPYC), summing to 55 min.", "VASP, vdW-DF2 single point, 4 runs (24 atoms, 72 k-points, spin-polarised, light settings): 17 to 25 min each on 32 vCPUs, summing to 84 min.", "The learned potential PET-OMat, finite-difference Hessian to precondition DFT's relaxation, 3 runs (12 atoms): 10 to 18 s each on 4 vCPUs (AMD EPYC), summing to 46 s.", "VASP, vdW-DF2 relaxation, 3 runs (12 atoms, spin-polarised): from 20 min to 43 min (both of those: 320 k-points, 4 steps) on 16 vCPUs (AMD EPYC), summing to 84 min.", "VASP, vdW-DF2 single point with band energies (12 atoms, 320 k-points, bands at 64 k-points, spin-polarised): 21 min on 16 vCPUs (AMD EPYC).", "Together these used 87 vCPU-hours."]}}